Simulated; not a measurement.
{"formula": "Pr8C8Cl5", "space_group": "P2_1/c", "property": "plasma frequency and Fermi velocity", "method": {"name": "r²SCAN", "program": "Our DFT code and BoltzTraP2 26.3.1", "known_error": "In our tests on 28 metals, its plasma frequencies missed the measured ones by 13% in the median and were mostly too high, most of all in the magnets Fe and FeSn, at 1.7 and 2.6 times the measured."}, "notes": ["BoltzTraP2 interpolated the bands from 11033 irreducible k-points. The sums over the Fermi surface are at 300 K, without spin–orbit coupling. The plasma frequency is Drude's, unscreened. All electrons are taken to have one mean free path λ, which isn't calculated. Correlations that make electrons heavier are left out.", "The remaining notes are on the crystal's structure and ground state.", "Pr is calculated as trivalent, with its 4f electrons held in the core, so their moment and levels are left out. Its PAW file is pslibrary's, regenerated with an added f projector that was set by agreement with VASP."], "caution": "Some of these results are doubtful; see the notes after them.", "values": {"plasma_frequency_eV": 2.94, "rms_fermi_velocity_1e5_m_per_s": 5.53, "resistivity_times_mean_free_path_1e-16_ohm_m2": 33.8, "lowest_plasma_frequency_eV": 0.42, "highest_plasma_frequency_eV": 4.54, "resistivity_times_mean_free_path_along_best_axis_1e-16_ohm_m2": 15.1, "resistivity_times_mean_free_path_along_worst_axis_1e-16_ohm_m2": null}, "structure": {"cell": {"a": 7.679, "b": 16.983, "c": 6.877, "beta": 103.93}, "sites": [["Pr", "4e", 0.1946, 0.1727, 0.896], ["Pr", "4e", 0.2728, 0.0486, 0.3833], ["Pr", "4e", 0.3508, 0.571, 0.3755], ["Pr", "4e", 0.43, 0.6958, 0.8745], ["C", "4e", 0.3377, 0.2151, 0.284], ["C", "4e", 0.3991, 0.0848, 0.7796], ["C", "4e", 0.4472, 0.1606, 0.2349], ["C", "4e", 0.4793, 0.5392, 0.7768], ["Cl", "2a", 0, 0, 0], ["Cl", "4e", 0.0865, 0.5973, 0.9822], ["Cl", "4e", 0.1547, 0.7037, 0.4867]], "relaxed_in": "r²SCAN", "starting_structure": "a calculated one from the Materials Project"}, "ground_state": {"method": "r²SCAN", "program": "our DFT code", "energy_above_hull_meV_per_atom": 0, "magnetic_order_without_4f_moments": "none"}, "notes_on_the_results": {"notes": ["The plasma frequency is 4.54 eV along b, 2.27 along c and 0.42 normal to the bc plane, with a root mean square of 2.94. On their own k-mesh, these sums have 0.22 states per eV and atom at the Fermi level.", "The resistivity times λ is 15.1 × 10⁻¹⁶ Ω m² along b, 46.0 along c and 1200 normal to the bc plane, with a harmonic mean of 33.8. A product of over 999 isn't given as a value, since it is only rough, and the k-mesh's noise can make it far too low.", "These figures aren't quite converged: between the two densest k-meshes that were used, the lowest, the middle and the highest plasma frequency differ by 0.07, 0.02 and 0.02 eV."]}, "run_times": {"this_property": ["Our DFT code, r²SCAN single point with band energies, 28 runs (42 atoms, 60 k-points): from 42 s (bands at 33 k-points) to 6.2 min (bands at 998 k-points) on 16 vCPUs (AMD EPYC), summing to 1.8 h.", "BoltzTraP2, band interpolation and Boltzmann transport, 5 runs (42 atoms): from 2 s (7 bands, 33 irreducible k-points) to 7 s (10 bands, 1,450 irreducible k-points) on 4 vCPUs (AMD EPYC), summing to 17 s.", "BoltzTraP2, band interpolation and Boltzmann transport, 2 runs (42 atoms, 10 bands): 37 s (3,993 irreducible k-points) and 7.5 min (11,033 irreducible k-points) on 32 vCPUs.", "Together these used 34 vCPU-hours."]}}